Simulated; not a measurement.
{"formula": "Li2CeMnCl8", "space_group": "P2/m", "property": "magnetic ground state among collinear orders", "method": {"name": "r²SCAN+U+rVV10 (U = 1.7 eV on Mn)", "program": "dft", "known_error": "On oxides and halides with a U in our tests, it told rightly whether a magnet has a net moment or is an antiferromagnet in 158 of 184, missed measured ordered moments by 0.3 μB on average, and gave an order to 10 of 11 that really have none."}, "notes": ["The moments are spins alone, and a site's is that within a sphere whose radius is about 0.4 of its atom's shortest bond.", "In our tests on five chlorides and bromides, the gap in r²SCAN with a U was up to 1.5 eV too narrow."], "caution": "Some of these results are doubtful; see the notes after them.", "values": {"magnetic_order": "ferromagnetic", "kind_of_order_is_decided_in_this_method": false, "net_moment_μB_per_formula_unit": 5.0, "magnetisation_T": 0.2, "site_moments_μB": {"Ce": 0.09, "Mn": 4.39}, "list_of_orders": [{"order": "parallel spins", "energy_meV_per_magnetic_atom": 0}, {"order": "spins opposed in none of the Mn–Mn pairs at 6.13 Å, all at 6.40 Å and none at 7.68 Å", "energy_meV_per_magnetic_atom": 0.2}, {"order": "spins opposed in all of the Mn–Mn pairs at 6.13 Å, none at 6.40 Å and none at 7.68 Å", "energy_meV_per_magnetic_atom": 0.2}, {"order": "spins opposed in all of the Mn–Mn pairs at 6.13 Å, all at 6.40 Å and none at 7.68 Å", "energy_meV_per_magnetic_atom": 0.3}]}, "structure": {"cell": {"a": 6.404, "b": 7.679, "c": 6.127, "beta": 108.66}, "sites": [["Li", "2i", 0, 0.2837, 0], ["Ce", "1d", 0.5, 0, 0], ["Mn", "1e", 0.5, 0.5, 0], ["Cl", "2m", 0.232, 0, 0.2392], ["Cl", "2n", 0.2531, 0.5, 0.2267], ["Cl", "4o", 0.2557, 0.2545, 0.7502]], "relaxed_in": "r²SCAN+U+rVV10 (U = 1.7 eV on Mn)", "starting_structure": "a calculated one from the Alexandria database"}, "ground_state": {"method": "r²SCAN+U+rVV10", "program": "dft", "energy_above_hull_meV_per_atom": 42}, "notes_on_the_results": {"notes": ["By their coarse meshes of k-points, the list's energies can be several meV off.", "The magnetic order is undecided, since the lowest states are too close to rank with confidence. One of them has opposed spins and no net moment, and the values are for another.", "This is the lowest state found from 12 collinear starts. The list's distances and energies, per Mn, are from rougher runs with fewer k-points, on the structure relaxed from parallel spins. With the full k-points, and relaxed only where that promised a gain, the best other state lies 0.2 meV per Mn higher. The list leaves out further states, from +2.1 up.", "The electrons with a U may settle in several states, and this is the lowest that a search found in this cell."]}}